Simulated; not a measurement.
{"formula": "Tl4Ce3YS8", "space_group": "R-3m", "property": "effective masses", "method": {"name": "r²SCAN+rVV10 without spin–orbit coupling or phonons, as the bare bands' conductivity masses, averaged over each edge's carriers at 300 K", "program": "The DFT code and BoltzTraP2 26.3.1"}, "notes": ["A carrier's mass is the harmonic mean over directions.", "The distance to the next band is the least at one k-point, among the states within 0.1 eV of the edge.", "A density-of-states mass is that of one band with both spins which would hold as many carriers.", "Spin–orbit coupling on its heavy atoms can change the masses markedly.", "Spin–orbit coupling splits a degenerate valence top, and can make the holes' density-of-states mass lighter.", "The moments are held in their order, which a real crystal may have lost at 300 K. Another order, even of nearly the same energy, can halve or double a heavy mass.", "Values are capped at 50 mₑ. A heavier mass is only rough, and the interpolation's noise can make it far too light.", "The calculated cell is nearly 4 copies of a smaller one. That folds the bands, so the next band can be the same one, brought from another wavevector.", "The remaining notes are on the crystal's structure and ground state.", "r²SCAN leaves the 4f electron of trivalent Ce at the Fermi level, which can make an insulator a metal. A partly filled 4f shell has several states in r²SCAN, and a calculation can end in one that is up to 0.1 eV per atom above the lowest.", "With spin–orbit coupling a gap in r²SCAN+rVV10 is usually too narrow, so it needn't be nearer the real one than the gap without.", "r²SCAN+rVV10 can choose the wrong magnetic order, or give one to a crystal that really has none."], "caution": "Some of these results are doubtful; see the notes after them.", "values": {"electron_mass_mₑ": 5.6, "electron_masses_by_direction_mₑ": {"in the ab plane": 6.2, "along c": 4.8}, "electron_density_of_states_mass_mₑ": 7.2, "effective_density_of_conduction_states_at_300_K_per_cm3": 4.9e+20, "distance_to_the_next_conduction_band_of_its_spin_eV": 0.0, "distance_to_the_conduction_bottom_of_the_other_spin_eV": 0.26, "hole_mass_mₑ": "over 50", "hole_masses_by_direction_mₑ": {"in the ab plane": "over 50", "along c": "over 50"}, "hole_density_of_states_mass_mₑ": 20, "effective_density_of_valence_states_at_300_K_per_cm3": 2.2e+21, "distance_to_the_next_valence_band_of_its_spin_eV": 0.0, "distance_to_the_valence_top_of_the_other_spin_eV": 1.04}, "structure": {"cell": {"a": 8.291, "c": 22.204}, "sites": [["Tl", "3a", 0, 0, 0], ["Tl", "9e", 0.5, 0, 0], ["Ce", "9d", 0.5, 0, 0.5], ["Y", "3b", 0, 0, 0.5], ["S", "6c", 0, 0, 0.2359], ["S", "18h", 0.1622, 0.8378, 0.5679]], "relaxed_in": "r²SCAN+rVV10", "starting_structure": "a calculated one from the Alexandria database"}, "ground_state": {"method": "r²SCAN+rVV10", "program": "dft", "energy_above_hull_meV_per_atom": 4, "magnetic_order": "ferromagnetic", "kind_of_order_is_decided_in_this_method": false}, "notes_on_the_results": {"notes": ["Holes: 100 mₑ in the ab plane and 130 along c, with a harmonic mean of 110. Their density-of-states mass, that of one band with both spins which would hold as many carriers as all their valleys do, is 19.9 mₑ. Two bands of one spin meet at the edge, to within 5 meV. The other spin's edge lies about 1.04 eV lower.", "The gap of these bands, 0.82 eV, is well under HSE06's, 2.37, so their edges may be other states than the real ones, or have other shapes.", "The conduction band may be cerium's 4f, which r²SCAN misplaces.", "A check of the slopes at some points suggests that the interpolation makes the holes about 8% too heavy.", "The remaining notes are on the crystal's structure and ground state.", "The magnetic order is undecided, since the lowest states are too close to rank with confidence.", "Beside the open 4f shell of trivalent Ce, the gap in r²SCAN+rVV10 usually opens at the 4f levels, and one of this size was typically a third of HSE06's in our tests."], "on_the_method": {"known_error": "We have no test on magnets or on bands as narrow as its electrons' and holes', whose masses depend strongly on the functional, and whose real carriers often hop as small polarons."}}, "run_times": {"this_property": ["r²SCAN+rVV10 single point with band energies, 5 runs (16 atoms, 98 k-points, spin-polarised): from 85 s (bands at 13 k-points) to 3.0 min (bands at 320 k-points) on 16 vCPUs, summing to 10 min.", "BoltzTraP2, band interpolation and Boltzmann transport (16 atoms, 21 bands, 124 irreducible k-points): 5 s on 4 vCPUs (Intel Xeon).", "Together these used 2.8 vCPU-hours."]}}